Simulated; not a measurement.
{"formula": "EuCu5", "space_group": "P6/mmm", "property": "relaxed structure and formation energy", "method": {"name": "r²SCAN", "program": "dft", "known_error": "On alloys and other crystals with few anions or none in our tests, it missed measured formation enthalpies by 0.05 eV per atom and volumes by 1.5% on average."}, "notes": ["A learned potential took the relaxation's first steps, and DFT finished it. No distortion of lower symmetry was looked for, except any that an order of spins or orbitals brings, so the crystal may be unstable against one.", "The hull is built from a list of measured and predicted phases of these elements, in the same method. Most of those were relaxed by a learned potential and then loosely by DFT, which in a few left the potential's cell as it was.", "In our tests the cohesive energies of 22 transition metals missed by 0.4 eV per atom on average, and a compound carries its elements' errors in proportion.", "The states at the Fermi level are averaged over about 0.1 eV.", "A label such as Cu1 counts that element's sites, in the structure's order.", "The formation energy is relative to distorted bcc Eu (antiferromagnetic in r²SCAN) and fcc Cu.", "r²SCAN puts Eu's filled 4f levels too high, which narrows the gap of a compound of divalent Eu or closes it, and its volume can be 5% too small. It also binds trivalent Eu too weakly, by about 0.6 eV for each Eu atom beyond its usual error, in our test against measurement.", "r²SCAN can choose the wrong magnetic order in a metal."], "values": {"formation_energy_eV_per_atom": -0.109, "energy_above_hull_meV_per_atom": 0, "cohesive_energy_eV_per_atom": 3.72, "band_gap_eV": 0.0, "states_at_fermi_level_per_eV_per_atom": 0.56, "unenhanced_sommerfeld_coefficient_mJ_per_K2_per_mol_of_atoms": 1.31, "density_g_per_cm3": 8.58, "volume_Å3_per_atom": 15.15, "magnetic_order": "ferromagnetic", "kind_of_order_is_decided_in_this_method": true, "net_moment_μB_per_formula_unit": 7.24, "dimensions_of_bonding": 3, "is_polar": false, "nearest_neighbours_Å": {"Cu–Cu": 2.49, "Eu–Cu": 2.96}, "neighbours": {"Eu": "18 Cu (6 at 2.96 and 12 at 3.25 Å)", "Cu1": "9 Cu (6 at 2.49 and 3 at 2.96 Å) and 3 Eu at 2.96 Å", "Cu2": "8 Cu (4 at 2.49 and 4 at 2.56 Å) and 4 Eu at 3.25 Å [icosahedron]"}, "shortest_distances_of_other_pairs_Å": {"Eu–Eu": 4.0}, "lowest_mixture_of_other_formulas": [{"formula": "EuCu13", "space_group": "Fm-3c", "share_of_atoms": 0.636, "formation_energy_eV_per_atom": -0.046, "structure_is_by_analogy": true}, {"formula": "EuCu2", "space_group": "Imma", "share_of_atoms": 0.364, "formation_energy_eV_per_atom": -0.11, "structure_is_from": "the Materials Project"}], "energy_above_that_mixture_meV_per_atom": -40}, "measured": ["The measured magnetic order is ferromagnetic, at low temperature (quoted by Matsuda et al., Philosophical Magazine, 2020).", "The measured net moment is 7 μB per formula unit, along c, at 2 K, by magnetisation measurements, on a single crystal (Matsuda et al., Philosophical Magazine, 2020).", "The measured Curie temperature is 57 K (quoted by Matsuda et al., Philosophical Magazine, 2020).", "The measured direction of the moments is along c, at 2 K, by magnetisation measurements, on a single crystal (Matsuda et al., Philosophical Magazine, 2020).", "A real order can be non-collinear, or repeat over a longer distance than any of the few arrangements that are calculated.", "A measured moment includes the orbital part, which a calculation without spin–orbit coupling leaves out.", "Measured: saturation moment per atom 1.167 μB (single crystal, 2 K, saturation magnetisation)."], "structure": {"cell": {"a": 5.124, "c": 3.997}, "sites": [["Eu", "1a", 0, 0, 0], ["Cu", "2c", "1/3", "2/3", 0], ["Cu", "3g", 0.5, 0, 0.5]], "relaxed_in": "r²SCAN", "before_relaxation": {"source": "a calculated one from the Materials Project", "space_group": "P6/mmm", "cell": {"a": 5.107, "c": 4.021}, "sites": [["Eu", "1a", 0, 0, 0], ["Cu", "2c", "1/3", "2/3", 0], ["Cu", "3g", 0.5, 0, 0.5]]}}, "notes_on_the_results": {"notes": ["Learned potentials relaxed some other structures of this formula and put them higher, and DFT didn't calculate them. The nearest is in space group F-43m, and is estimated to lie about 80 meV per atom higher.", "The relaxed crystal is itself among the listed phases, one from the Materials Project, and the Materials Project or the COD lists a sample in its space group."]}, "run_times": {"relaxation_and_ground_state": ["r²SCAN single point, 9 runs (spin-polarised): from 20 s (6 atoms, 150 k-points) to 98 s (6 atoms, 1,872 k-points) on 4 vCPUs, summing to 5.8 min.", "r²SCAN single point, 4 runs (spin-polarised): from 29 s (12 atoms, 240 k-points, light settings) to 3.1 min (24 atoms, 468 k-points) on 16 vCPUs (AMD EPYC), summing to 5.1 min.", "r²SCAN relaxation (6 atoms, 576 k-points, spin-polarised, 5 steps): 25 s on 16 vCPUs (AMD EPYC).", "r²SCAN single point with band energies (6 atoms, 1,872 k-points, bands at 213 k-points, spin-polarised): 29 s on 16 vCPUs (AMD EPYC).", "Together these used 2.0 vCPU-hours."]}}